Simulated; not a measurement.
{"formula": "TaFeP", "space_group": "Pnma", "property": "surface energy and work function", "of": {"face": "(0 0 1)", "termination": "Fe, with P at 0.38 Å beneath it as cut"}, "method": {"name": "r²SCAN on a slab", "program": "dft", "known_error": "In our r²SCAN tests, work functions were 0.2 eV too low on average and up to 0.7 (37 faces of 16 crystals), and five elements' mean surface energies within 21% of measurement; compounds' are untested."}, "notes": ["The slab has no spin, so any moment that Fe would take up at the face is left out.", "The surface stress is rough: in our test on one face of a metal, it went from 0.8 to 1.9 N/m with the mesh and the thickness.", "The slab is bare and stoichiometric. A learned potential (PET-OMat) chose its cut and starting positions, from which r²SCAN relaxed it. A reconstruction may have been missed, and no other thickness was tried.", "The values leave out spin–orbit coupling."], "values": {"surface_energy_J_per_m2": 2.77, "work_function_eV": 4.25, "tensile_surface_stress_averaged_over_directions_N_per_m": 2.8, "outer_atoms_move_out_from_slab_middle_A": {"Fe": -0.23}}, "structure": {"cell": {"a": 6.08, "b": 3.568, "c": 6.877}, "sites": [["Ta", "4c", 0.0206, 0.25, 0.1769], ["Fe", "4c", 0.141, 0.25, 0.5636], ["P", "4c", 0.278, 0.25, 0.8817]], "relaxed_in": "r²SCAN", "starting_structure": "a calculated one from the Materials Project", "slab": {"atoms": 24, "thickness_A": 13.8, "surface_cell": {"a": 3.57, "b": 6.08, "gamma": 90.0}}}, "ground_state": {"method": "r²SCAN", "program": "dft", "energy_above_hull_meV_per_atom": 0, "magnetic_order": "none"}, "notes_on_the_results": {"notes": ["The cut breaks 18.4 Fe–P (2.23 Å), 18.4 Ta–Fe (2.76 to 2.84 Å), 9.2 Fe–Fe (2.62 Å), 9.2 Ta–P (2.56 Å) and 9.2 Ta–Ta (3.03 Å) bonds per nm², for the two new faces together."]}, "run_times": {"this_property": ["The learned potential PET-OMat, first guess at the structure, which DFT may not use (12 atoms): 10 s on 4 vCPUs (AMD EPYC).", "The learned potential PET-OMat, screening and relaxations of candidate slabs, 3 runs (at most 112 atoms): from 38 s (1 face) to 2.2 min (13 faces) on 16 vCPUs, summing to 3.5 min.", "r²SCAN relaxation in a fixed cell, 3 runs (cell with vacuum): from 21 s (24 atoms, 66 k-points, 5 steps) to 1.7 min (60 atoms, 24 k-points, 6 steps) on 16 vCPUs (AMD EPYC), summing to 3.1 min.", "r²SCAN single point, 6 runs: from 19 s (12 atoms, 1,440 k-points) to 68 s (60 atoms, 48 k-points, cell with vacuum) on 16 vCPUs (AMD EPYC), summing to 3.6 min.", "Together these used 2.8 vCPU-hours.", "These runs were for 3 cuts of its faces together."]}}